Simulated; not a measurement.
{"formula": "SrAgF6", "space_group": "R-3m", "property": "plasma frequency and Fermi velocity", "method": {"name": "r²SCAN", "program": "The DFT code and BoltzTraP2 26.3.1", "known_error": "In our tests on 28 metals, its plasma frequencies missed the measured ones by 13% in the median and were mostly too high, most of all in the magnets Fe and FeSn, at 1.7 and 2.6 times the measured."}, "notes": ["BoltzTraP2 interpolated the bands from 248 irreducible k-points. The sums over the Fermi surface are at 300 K, without spin–orbit coupling. The plasma frequency is Drude's, unscreened. All electrons are taken to have one mean free path λ, which isn't calculated. Correlations that make electrons heavier are left out.", "These are the figures of the magnetic order that is given, and can change much with that order.", "The remaining notes are on the crystal's structure and ground state.", "Without a U, r²SCAN can turn an insulating oxide or halide with moments into a metal.", "r²SCAN can give a metal moments that are too large, or that the real one lacks, and can choose the wrong order."], "caution": "The crystal's structure or ground state is in some doubt; see the notes after the results.", "values": {"plasma_frequency_eV": 1.85, "rms_fermi_velocity_1e5_m_per_s": 2.72, "resistivity_times_mean_free_path_1e-16_ohm_m2": 39.5, "lowest_plasma_frequency_eV": 1.53, "highest_plasma_frequency_eV": 2.37, "resistivity_times_mean_free_path_along_best_axis_1e-16_ohm_m2": 25.8, "resistivity_times_mean_free_path_along_worst_axis_1e-16_ohm_m2": 53.8, "spin_polarisation_of_current_percent": 100}, "structure": {"cell": {"a": 7.296, "c": 6.966}, "sites": [["Ag", "3a", 0, 0, 0], ["Sr", "3b", 0, 0, 0.5], ["F", "18h", 0.1197, 0.8803, 0.1831]], "relaxed_in": "r²SCAN", "starting_structure": "a calculated one from the Alexandria database"}, "ground_state": {"method": "r²SCAN", "program": "dft", "energy_above_hull_meV_per_atom": 14, "magnetic_order": "ferromagnetic", "kind_of_order_is_decided_in_this_method": false}, "notes_on_the_results": {"notes": ["The plasma frequency is 1.53 eV in the ab plane and 2.37 along c, with a root mean square of 1.85.", "The resistivity times λ is 53.8 × 10⁻¹⁶ Ω m² in the ab plane and 25.8 along c, with a harmonic mean of 39.5.", "The mean plasma frequency is 1.85 eV for the majority spin and 0.00 eV for the minority spin, which add in squares. In these sums the two spins have 0.24 and 0.00 states per eV and atom. With one relaxation time, the current's spin polarisation is 100%, in favour of the majority spin.", "The remaining notes are on the crystal's structure and ground state.", "The crystal lies 14 meV per atom above another structure of this formula, one from Alexandria in space group P-1.", "The magnetic order is undecided, since the lowest states are too close to rank with confidence.", "The Ag ions lie on a symmetry axis and, by a rough count from the net moment, may have their d level partly filled, and no run started from a Jahn–Teller distortion that alternates from ion to ion. So r²SCAN could have missed a gap that needs such a distortion, or an order of the orbitals or charges."]}, "run_times": {"this_property": ["r²SCAN single point with band energies, 3 runs (8 atoms, 10×10×10 k-mesh, spin-polarised): from 9 s (bands at 94 k-points) to 13 s (bands at 320 k-points) on 16 vCPUs (AMD EPYC), summing to 32 s.", "BoltzTraP2, band interpolation and Boltzmann transport, 2 runs (8 atoms, 4 bands): 3 s (94 irreducible k-points) and 3 s (248 irreducible k-points) on 4 vCPUs (AMD EPYC).", "Together these used 8.9 vCPU-minutes."]}}